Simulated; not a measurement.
{"material": "amorphous SiO₂/largely crystalline HfO₂ with an oxide layer of 50% B and 50% Ra", "family": "dipole layers between amorphous silica and largely crystalline hafnia", "design": {"dopant": "Ra", "codopant": "B", "share": 50}, "added_cations_1e14_per_cm2": {"B": 3.63, "Ra": 3.63}, "method": "Learned potentials made this structure. NEP89 quenched the two films, and PET-MAD relaxed them, and then, with every mass set to 25 u, melted the middle of the stack at 5000 K, held it at 3200 K for 4.5 ps, cooled it to 1400 K in 9 ps and then to 100 K, and relaxed it. r²SCAN at 500 eV (PAW, Γ point, dipole correction) then relaxed it for up to 12 steps, towards 0.12 eV/Å. Atoms tagged 0 stayed where the potentials put them, and those tagged 2 moved as one body. The undoped stacks' and crystalline oxides' values were calculated beforehand in the DFT code, with the same PAW files. A threshold shift is the vacuum step of a blank, which is the same stack with a layer of HfO₂, less this stack's.", "check_against_measurements": "This method missed its check: for six elements, differences between mean shifts were 0.32 V off, where 0.25 was allowed and predicting no change gives 0.44. That supports a large change's direction, and not its size. The other quantities are unchecked. No measured shift was compared for B. No measured shift was compared for Ra.", "limits": "There is no silicon channel, gate metal or fixed charge, and the layer was put at the interface by hand. The potentials have no explicit long-range electrostatics. PET-MAD's energies favour large dipoles more than r²SCAN's do, so it probably exaggerates differences between layers. The slab's free faces can set its gap. The melt's height is fixed by an assumed volume for each oxide, which the added thickness mostly repeats.", "note": "This is one small glass. Its step scatters from glass to glass by 0.6 to 1.2 V, depending on the layer, so only the mean of many is a prediction. A state's shares are as the DFT code divides it among the atoms, and another division would give other shares.", "zero_of_the_shifts": "The blank only adds HfO₂ to HfO₂, which should shift nothing, yet its vacuum step lies 0.26 ± 0.05 V from that of the stack with no layer, for an unknown cause. So the zero of these shifts is unsure by about that much, and those from the blank were mostly more negative than the measured ones.", "threshold_shift_of_all_cells_V": {"mean": -0.933, "standard_error": 0.08, "cells": 128, "mean_from_the_stack_with_no_layer": -0.669}, "r2SCAN": {"vacuum_step_hafnia_less_silica_eV": -1.195, "slab_gap_eV": 3.23, "highest_filled_state_shares": {"O": 0.94, "Si": 0.01, "Hf": 0.01, "B": 0.02, "Ra": 0.03}, "lowest_empty_state_shares": {"O": 0.43, "Si": 0.0, "Hf": 0.56, "B": 0.0, "Ra": 0.01}, "threshold_shift_V": -0.45, "largest_force_left_eV_per_angstrom": 0.063, "dopants": {"B": {"effective_coordination_number": 2.92, "oxygen_bond_angstrom": 1.37, "share_of_its_oxygens_on_Si": 0.36, "share_of_its_oxygens_on_Hf": 0.36}, "Ra": {"effective_coordination_number": 7.5, "oxygen_bond_angstrom": 2.867, "share_of_its_oxygens_on_Si": 0.17, "share_of_its_oxygens_on_Hf": 0.79}}, "Si_O_Si_bridges": 45, "oxygens_on_one_Si": 6, "O_O_bonds": 0}, "structure_from_the_learned_potentials": {"cell_angstrom": [10.5, 10.5, 29.0], "elements": "O O O O O O Si Si Si O O O Si O Si Si Si Si O O O O O Si O O O Si O O Si O O O Si O O O Si O O Si O O O O O Si Si O Si O O O O O Si O O Si O Si O Si Si Si O O Si O O O O Hf Hf O Hf Hf O O Hf O O O Hf O O O O O O O Hf O Hf O O O O O Hf Hf O O O Hf Hf Hf O Hf O Hf O O O Hf O Hf O O O O O Hf O O O O O Hf O O Hf O Hf O O O Hf O O Hf Hf O B O O O B Ra O O Ra O B B O O O Ra Ra O", "tags": "110011000000110100011000011101011011011011000001000010111000010101010111122221121222212121222121212221222112111121121212212111122212111111112212111111111111111111", "positions_angstrom": [[3.748, 10.379, 12.006], [8.728, 9.962, 10.946], [2.245, 6.961, 5.88], [9.739, 0.756, 5.094], [0.19, 1.226, 10.799], [6.214, 10.194, 10.463], [4.377, 3.445, 6.662], [8.325, 4.834, 6.442], [2.793, 5.748, 6.809], [3.972, 4.904, 6.03], [1.731, 2.239, 8.732], [9.006, 8.667, 5.422], [5.999, 9.406, 13.924], [2.725, 7.99, 12.322], [6.05, 4.673, 8.67], [7.395, 0.187, 11.458], [5.438, 9.182, 6.498], [8.047, 7.608, 6.219], [8.058, 1.578, 6.865], [2.544, 2.169, 11.234], [4.233, 8.188, 10.257], [2.16, 9.079, 7.631], [0.265, 2.458, 6.67], [9.608, 6.411, 8.453], [4.755, 3.789, 8.222], [6.728, 3.849, 9.908], [4.795, 10.114, 14.76], [10.337, 10.148, 10.998], [3.973, 8.956, 5.823], [9.119, 4.497, 11.975], [6.451, 1.424, 6.742], [7.633, 1.778, 11.279], [3.078, 5.768, 13.491], [10.213, 9.863, 7.301], [10.337, 5.084, 11.111], [0.602, 3.825, 10.457], [1.187, 9.284, 5.224], [5.562, 6.079, 9.32], [3.86, 1.26, 11.109], [9.506, 5.06, 7.555], [9.59, 6.011, 10.007], [4.062, 8.776, 11.78], [5.422, 9.258, 8.141], [1.712, 4.614, 7.281], [3.032, 2.526, 6.548], [6.487, 8.022, 6.092], [5.645, 2.652, 6.03], [4.075, 6.689, 9.573], [9.346, 2.083, 6.004], [3.34, 6.514, 8.121], [2.411, 8.58, 6.095], [6.914, 4.845, 7.289], [6.824, 8.852, 15.212], [8.411, 7.38, 7.828], [0.584, 9.415, 9.774], [6.973, 10.383, 13.006], [1.235, 2.352, 10.28], [0.404, 7.352, 8.224], [8.251, 6.157, 5.505], [1.647, 2.975, 7.303], [6.047, 0.08, 5.939], [2.468, 6.38, 12.12], [5.942, 1.275, 8.275], [6.564, 2.987, 11.267], [10.173, 9.781, 5.68], [5.377, 0.03, 9.115], [8.738, 3.546, 5.521], [3.96, 0.62, 9.626], [0.667, 8.96, 8.245], [5.102, 2.265, 11.514], [5.301, 8.418, 12.78], [0.04, 3.88, 15.109], [3.572, 4.756, 15.554], [2.054, 4.436, 22.374], [9.051, 4.43, 22.38], [0.302, 0.294, 22.082], [0.307, 7.019, 23.475], [7.405, 8.69, 19.555], [5.613, 9.434, 20.258], [7.305, 5.545, 22.095], [10.05, 6.796, 15.88], [7.305, 0.296, 22.089], [5.556, 5.876, 23.906], [0.286, 3.016, 21.891], [3.803, 1.766, 23.475], [10.082, 8.167, 17.154], [2.052, 0.626, 23.892], [8.418, 2.773, 15.496], [5.551, 3.064, 23.859], [2.112, 9.468, 20.221], [2.062, 8.319, 23.838], [3.821, 8.268, 21.887], [0.298, 1.768, 23.474], [5.97, 5.192, 17.399], [3.812, 7.021, 23.474], [9.113, 4.472, 20.12], [9.058, 8.317, 23.852], [3.219, 6.803, 19.014], [2.058, 5.88, 23.898], [2.046, 3.066, 23.841], [5.557, 9.681, 22.37], [3.123, 1.069, 17.852], [9.054, 0.621, 23.9], [3.807, 0.296, 22.08], [5.562, 8.318, 23.85], [6.523, 2.344, 19.924], [5.614, 9.569, 16.792], [5.557, 4.43, 22.383], [2.039, 1.9, 19.53], [3.568, 3.46, 19.783], [1.878, 4.428, 20.327], [7.724, 5.071, 18.375], [5.549, 0.621, 23.898], [9.669, 1.597, 19.568], [2.424, 2.092, 16.339], [7.301, 1.767, 23.482], [5.561, 4.076, 20.225], [9.053, 9.68, 22.373], [7.362, 2.985, 18.386], [9.06, 5.874, 23.904], [3.811, 3.017, 21.894], [10.386, 10.266, 14.463], [3.809, 5.543, 22.09], [1.624, 3.99, 16.344], [0.265, 9.366, 12.331], [5.352, 7.872, 18.03], [6.911, 3.912, 12.596], [9.045, 3.064, 23.858], [7.299, 3.014, 21.897], [2.055, 9.685, 22.367], [7.229, 9.875, 17.951], [0.304, 5.542, 22.089], [3.896, 8.561, 19.535], [0.439, 3.761, 17.873], [0.19, 3.276, 19.721], [9.227, 9.483, 20.126], [1.144, 0.105, 17.833], [4.68, 1.769, 19.388], [4.235, 6.073, 17.362], [3.356, 4.248, 17.991], [0.301, 8.267, 21.889], [7.31, 7.021, 23.481], [0.483, 0.126, 19.635], [7.311, 8.266, 21.892], [9.174, 3.757, 15.014], [3.571, 9.576, 17.764], [3.271, 5.898, 10.776], [8.849, 5.542, 16.916], [3.517, 5.9, 14.786], [5.776, 2.976, 15.462], [7.84, 6.842, 19.28], [1.318, 6.064, 16.381], [0.486, 6.906, 19.329], [10.28, 7.904, 14.17], [10.348, 9.194, 13.666], [8.17, 4.422, 12.934], [3.926, 7.019, 15.479], [0.92, 5.96, 11.95], [5.02, 0.984, 16.965], [2.322, 9.263, 15.095], [9.293, 0.597, 16.558], [8.47, 4.756, 14.226]]}, "structure_after_r2SCAN": {"cell_angstrom": [10.5, 10.5, 29.0], "elements": "O O O O O O Si Si Si O O O Si O Si Si Si Si O O O O O Si O O O Si O O Si O O O Si O O O Si O O Si O O O O O Si Si O Si O O O O O Si O O Si O Si O Si Si Si O O Si O O O O Hf Hf O Hf Hf O O Hf O O O Hf O O O O O O O Hf O Hf O O O O O Hf Hf O O O Hf Hf Hf O Hf O Hf O O O Hf O Hf O O O O O Hf O O O O O Hf O O Hf O Hf O O O Hf O O Hf Hf O B O O O B Ra O O Ra O B B O O O Ra Ra O", "tags": "110011000000110100011000011101011011011011000001000010111000010101010111122221121222212121222121212221222112111121121212212111122212111111112212111111111111111111", "positions_angstrom": [[3.738, 10.354, 11.945], [8.703, 9.98, 11.016], [2.245, 6.961, 5.88], [9.739, 0.756, 5.094], [0.2, 1.186, 10.846], [6.216, 10.209, 10.435], [4.377, 3.445, 6.662], [8.325, 4.834, 6.442], [2.793, 5.748, 6.809], [3.972, 4.904, 6.03], [1.731, 2.239, 8.732], [9.006, 8.667, 5.422], [5.889, 9.365, 13.848], [2.726, 7.932, 12.302], [6.05, 4.673, 8.67], [7.355, 0.212, 11.473], [5.438, 9.182, 6.498], [8.047, 7.608, 6.219], [8.058, 1.578, 6.865], [2.531, 2.168, 11.221], [4.193, 8.195, 10.211], [2.16, 9.079, 7.631], [0.265, 2.458, 6.67], [9.608, 6.411, 8.453], [4.755, 3.789, 8.222], [6.734, 3.847, 9.891], [4.594, 9.903, 14.661], [10.316, 10.108, 10.997], [3.973, 8.956, 5.823], [9.073, 4.531, 11.991], [6.451, 1.424, 6.742], [7.617, 1.799, 11.28], [3.071, 5.644, 13.374], [10.213, 9.863, 7.301], [10.294, 5.056, 11.096], [0.509, 3.768, 10.44], [1.187, 9.284, 5.224], [5.577, 6.09, 9.296], [3.838, 1.245, 11.077], [9.506, 5.06, 7.555], [9.56, 5.998, 9.995], [4.032, 8.748, 11.751], [5.422, 9.258, 8.141], [1.712, 4.614, 7.281], [3.032, 2.526, 6.548], [6.487, 8.022, 6.092], [5.645, 2.652, 6.03], [4.088, 6.692, 9.556], [9.346, 2.083, 6.004], [3.34, 6.514, 8.121], [2.411, 8.58, 6.095], [6.914, 4.845, 7.289], [6.772, 8.89, 15.126], [8.411, 7.38, 7.828], [0.56, 9.47, 9.725], [6.82, 10.444, 12.985], [1.21, 2.324, 10.284], [0.404, 7.352, 8.224], [8.251, 6.157, 5.505], [1.647, 2.975, 7.303], [6.047, 0.08, 5.939], [2.47, 6.334, 12.05], [5.942, 1.275, 8.275], [6.535, 2.991, 11.25], [10.173, 9.781, 5.68], [5.365, 0.033, 9.11], [8.738, 3.546, 5.521], [3.938, 0.626, 9.582], [0.667, 8.96, 8.245], [5.077, 2.263, 11.457], [5.332, 8.363, 12.653], [-0.022, 4.072, 14.99], [3.594, 4.675, 15.421], [1.874, 4.346, 22.172], [8.871, 4.34, 22.178], [0.122, 0.204, 21.88], [0.127, 6.929, 23.274], [7.2, 8.602, 19.386], [5.415, 9.359, 20.094], [7.125, 5.455, 21.893], [10.006, 6.479, 15.597], [7.125, 0.206, 21.887], [5.376, 5.786, 23.704], [0.106, 2.926, 21.689], [3.623, 1.676, 23.273], [10.024, 7.968, 16.76], [1.872, 0.536, 23.69], [8.496, 2.644, 15.213], [5.37, 2.974, 23.658], [1.937, 9.399, 20.029], [1.882, 8.229, 23.636], [3.641, 8.178, 21.685], [0.118, 1.678, 23.272], [5.875, 5.158, 17.242], [3.632, 6.931, 23.273], [8.955, 4.362, 19.93], [8.878, 8.227, 23.65], [3.042, 6.719, 18.828], [1.878, 5.79, 23.696], [1.865, 2.976, 23.639], [5.377, 9.591, 22.169], [2.992, 0.993, 17.65], [8.874, 0.531, 23.698], [3.626, 0.206, 21.878], [5.382, 8.228, 23.648], [6.354, 2.233, 19.705], [5.418, 9.483, 16.651], [5.376, 4.34, 22.181], [1.877, 1.813, 19.323], [3.398, 3.361, 19.595], [1.723, 4.335, 20.144], [7.595, 4.993, 18.253], [5.368, 0.531, 23.696], [9.526, 1.506, 19.324], [2.326, 2.038, 16.149], [7.121, 1.677, 23.28], [5.395, 3.974, 20.036], [8.873, 9.59, 22.171], [7.173, 2.894, 18.176], [8.88, 5.784, 23.702], [3.631, 2.927, 21.692], [10.119, 9.95, 14.215], [3.629, 5.453, 21.888], [1.629, 3.947, 16.211], [0.282, 9.11, 12.156], [5.217, 7.784, 17.929], [6.844, 3.942, 12.565], [8.864, 2.974, 23.656], [7.119, 2.924, 21.695], [1.875, 9.595, 22.165], [7.014, 9.833, 17.844], [0.123, 5.452, 21.887], [3.695, 8.461, 19.378], [0.426, 3.802, 17.733], [0.048, 3.17, 19.509], [9.04, 9.389, 19.918], [0.975, -0.009, 17.6], [4.508, 1.671, 19.194], [4.13, 6.009, 17.209], [3.255, 4.169, 17.816], [0.121, 8.177, 21.688], [7.129, 6.931, 23.28], [0.301, 0.011, 19.387], [7.131, 8.176, 21.69], [9.143, 3.738, 14.885], [3.425, 9.496, 17.614], [3.288, 5.864, 10.718], [8.809, 5.412, 16.874], [3.519, 5.818, 14.657], [5.79, 2.969, 15.417], [7.718, 6.774, 19.116], [1.379, 6.027, 16.186], [0.24, 6.749, 19.092], [10.202, 7.584, 13.895], [10.242, 8.884, 13.433], [8.09, 4.465, 12.916], [3.921, 6.952, 15.319], [0.929, 5.907, 11.867], [4.881, 0.902, 16.798], [1.99, 9.028, 15.205], [8.992, 0.262, 16.274], [8.349, 4.806, 14.219]]}, "run_times": ["melt and quench of 2 cells with the learned potential PET-MAD, 64 runs (162 atoms): 3,363 to 5,382 s each on 4 vCPUs (AMD EPYC).", "r²SCAN relaxation, 128 runs (162 atoms): 277 to 1,927 s each on 16 vCPUs (AMD EPYC, Intel Xeon).", "HSE06 single point, 4 runs (162 atoms): 402 to 919 s each on 16 vCPUs (AMD EPYC, Intel Xeon)."]}